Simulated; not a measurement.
{"formula": "SrFe2(SeO3)4", "space_group": "P2/m", "property": "effective masses", "method": {"name": "r²SCAN+U without spin–orbit coupling or phonons, as the bare bands' conductivity masses, averaged over each edge's carriers at 300 K", "program": "The DFT code and BoltzTraP2 26.3.1"}, "notes": ["A carrier's mass is the harmonic mean over directions.", "The distance to the next band is the least at one k-point, among the states within 0.1 eV of the edge.", "The masses are averaged over magnetic domains.", "The moments are held in their order, which a real crystal may have lost at 300 K. Another order, even of nearly the same energy, can halve or double a heavy mass.", "These masses can depend strongly on the U, and with the same U two codes differed by a quarter in one of our tests. Real carriers in such a crystal may hop as small polarons, which are left out.", "The remaining notes are on the crystal's structure and ground state.", "In our tests on oxides, the gap in r²SCAN with a U missed measured ones by 0.5 eV on average, and was about as often too wide as too narrow.", "r²SCAN+U can choose the wrong magnetic order, or give one to a crystal that really has none."], "caution": "Some of these results are doubtful; see the notes after them.", "structure": {"cell": {"a": 7.109, "b": 5.403, "c": 7.184, "beta": 91.5}, "sites": [["Sr", "1a", 0, 0, 0], ["Fe", "1c", 0, 0, 0.5], ["Fe", "1e", 0.5, 0.5, 0], ["Se", "2m", 0.4114, 0, 0.7789], ["Se", "2n", 0.2066, 0.5, 0.3909], ["O", "2m", 0.269, 0, 0.5873], ["O", "2n", 0.3942, 0.5, 0.254], ["O", "4o", 0.0727, 0.2567, 0.3063], ["O", "4o", 0.3173, 0.234, 0.9103]], "relaxed_in": "r²SCAN+U (U = 2.5 eV on Fe)", "starting_structure": "a calculated one from the Materials Project"}, "values": {"electron_mass_mₑ": 29, "electron_masses_by_direction_mₑ": {"along [10−1]": 24, "along [101]": 32, "along b": 36}, "electron_density_of_states_mass_mₑ": 12, "effective_density_of_conduction_states_at_300_K_per_cm3": 1e+21, "distance_to_the_next_conduction_band_of_its_spin_eV": 0.06, "hole_mass_mₑ": 8.6, "hole_masses_by_direction_mₑ": {"at 11° from a": 5.4, "along b": 10, "at 11° from the normal to the ab plane": 14}, "hole_density_of_states_mass_mₑ": 6.3, "effective_density_of_valence_states_at_300_K_per_cm3": 3.9e+20, "distance_to_the_next_valence_band_of_its_spin_eV": 0.0}, "ground_state": {"method": "r²SCAN+U", "program": "dft", "energy_above_hull_meV_per_atom": 5, "magnetic_order": "antiferromagnetic"}, "notes_on_the_results": {"notes": ["The magnetic cell is twice as large as the crystal's primitive cell. That folds the bands, so the next band can be the same one, brought from another wavevector."], "on_the_method": {"known_error": "We have no test on magnets or on bands as narrow as its electrons' and holes', whose masses depend strongly on the functional and the U, and whose real carriers often hop as small polarons."}}, "run_times": {"this_property": ["r²SCAN+U single point with band energies, 5 runs (38 atoms, 84 k-points, spin-polarised): from 96 s (bands at 46 k-points) to 5.2 min (bands at 320 k-points) on 16 vCPUs (AMD EPYC), summing to 16 min.", "BoltzTraP2, band interpolation and Boltzmann transport (38 atoms, 26 bands, 380 irreducible k-points): 9 s on 4 vCPUs (AMD EPYC).", "Together these used 4.4 vCPU-hours."]}}